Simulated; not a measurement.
{"formula": "Sc4MgAg3", "space_group": "Pmmm", "property": "orbital make-up of the electronic states", "method": {"name": "r²SCAN, with Löwdin's projections of the states", "program": "our DFT code", "known_error": "In our tests on 61 crystals, our DFT code and VASP agreed within 0.05 eV on a centre and 1 point on a share nine times in ten, but another choice of orbitals often changes a share by 10 to 60% of itself, and typically moves a centre by 0.1 eV, or by 0.3 for an early metal's d and 0.7 for a metal's p."}, "notes": ["Our DFT code projects the states on free atoms' orbitals, made orthogonal by Löwdin's method, and our own script averages over energy, so counts and shares are approximate.", "A shell's centre is the mean energy of the middle 80% of its filled states, over all its element's atoms, and its marks are the means around their 10% and 90% points. Its count includes its share of the bonds, so a formally empty shell has one too.", "Energies are from the Fermi level, and states are counted down to −12 eV, or −17 for Sc 3d. A shell may have gaps between its marks, so its centre is a mean and needn't be a level. Weight in a distant band can pull a mark far out, and the centre too.", "Densities of states are of both spins, and are converged to about 5%, except beside narrow peaks and in dips. Those at the Fermi level are averaged over about 0.1 eV, so beside a steep edge they take in its tail.", "The rest of the states lies in shells that aren't named, such as most elements' outer s, or in no orbital, as between the atoms. Most metals' empty p shells aren't projected on, so their neighbours' counts and shares take in part of that weight.", "The d shell of Sc is wide enough to take in part of the neighbours' states, so its weight in the filled states and at the Fermi level can be too high."], "structure": {"cell": {"a": 3.464, "b": 4.877, "c": 9.74}, "sites": [["Sc", "1a", 0, 0, 0], ["Sc", "1c", 0, 0, 0.5], ["Sc", "2r", 0, 0.5, 0.26], ["Mg", "1f", 0.5, 0.5, 0], ["Ag", "1h", 0.5, 0.5, 0.5], ["Ag", "2s", 0.5, 0, 0.2409]], "relaxed_in": "r²SCAN", "starting_structure": "a calculated one from the Alexandria database"}, "values": {"filled_shells": {"Sc 3d": {"electrons_per_atom": 1.9, "centre_eV": -1.45, "lower_mark_eV": -4.8, "upper_mark_eV": -0.2}, "Ag 4d": {"electrons_per_atom": 9.7, "centre_eV": -5.27, "lower_mark_eV": -5.7, "upper_mark_eV": -4.7}}, "states_at_the_fermi_level_per_eV_per_atom": 0.79, "mean_states_per_eV_per_atom_in_ranges_from_the_fermi_level": {"−1.5 to 0 eV": 0.65, "−0.3 to 0 eV": 0.78, "0 to 0.3 eV": 0.65, "0 to 1.5 eV": 1.1}, "shares_at_the_fermi_level_percent": {"Sc 3d": 68, "Ag 4d": 3, "the rest": 28}, "states_at_the_fermi_level_per_eV_per_atom_of_its_element": {"Sc 3d": 1.08, "Ag 4d": 0.064}}, "ground_state": {"method": "r²SCAN", "program": "our DFT code", "energy_above_hull_meV_per_atom": 10, "magnetic_order": "none"}, "notes_on_the_results": {"notes": ["Within 1.5 eV of the Fermi level the density of states, per eV and atom and averaged over about 0.1 eV, is highest (1.99) at +0.50 eV. It stays above half of that from +0.33 to +0.68 eV. Within 1.5 eV of the Fermi level it is lowest (0.30) at the lower end of that range."]}, "run_times": {"this_property": ["Our DFT code, r²SCAN single point with density of states (8 atoms, 280 k-points, 1,862-point k-mesh for the density of states): 19 s on 16 vCPUs (AMD EPYC)."]}}